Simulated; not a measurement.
{"formula": "AgAu5", "space_group": "Cmmm", "property": "plasma frequency and Fermi velocity", "method": {"name": "r²SCAN", "program": "The DFT code and BoltzTraP2 26.3.1", "known_error": "In our tests on 28 metals, its plasma frequencies missed the measured ones by 13% in the median and were mostly too high, most of all in the magnets Fe and FeSn, at 1.7 and 2.6 times the measured."}, "notes": ["BoltzTraP2 interpolated the bands from 5888 irreducible k-points. The sums over the Fermi surface are at 300 K, without spin–orbit coupling. The plasma frequency is Drude's, unscreened. All electrons are taken to have one mean free path λ, which isn't calculated. Correlations that make electrons heavier are left out."], "structure": {"cell": {"a": 4.081, "b": 12.5, "c": 4.109}, "sites": [["Ag", "2a", 0, 0, 0], ["Au", "2c", 0.5, 0, 0.5], ["Au", "4i", 0, 0.3344, 0], ["Au", "4j", 0, 0.1663, 0.5]], "relaxed_in": "r²SCAN", "starting_structure": "a calculated one from the Alexandria database"}, "values": {"plasma_frequency_eV": 8.24, "rms_fermi_velocity_1e5_m_per_s": 13.0, "resistivity_times_mean_free_path_1e-16_ohm_m2": 9.72, "lowest_plasma_frequency_eV": 8.14, "highest_plasma_frequency_eV": 8.32, "resistivity_times_mean_free_path_along_best_axis_1e-16_ohm_m2": 9.48, "resistivity_times_mean_free_path_along_worst_axis_1e-16_ohm_m2": 9.93}, "ground_state": {"method": "r²SCAN", "program": "dft", "energy_above_hull_meV_per_atom": 2, "magnetic_order": "none"}, "notes_on_the_results": {"notes": ["The plasma frequency is 8.32 eV along b, 8.25 along c and 8.14 along a, with a root mean square of 8.24.", "The resistivity times λ is 9.48 × 10⁻¹⁶ Ω m² along b, 9.77 along c and 9.93 along a, with a harmonic mean of 9.72."]}, "run_times": {"this_property": ["r²SCAN single point with band energies (6 atoms, 400 k-points, bands at 132 k-points): 12 s on 4 vCPUs (AMD EPYC).", "r²SCAN single point with band energies, 13 runs (6 atoms, 400 k-points): from 7 s (bands at 316 k-points) to 16 s (bands at 1,178 k-points) on 16 vCPUs (AMD EPYC), summing to 2.5 min.", "BoltzTraP2, band interpolation and Boltzmann transport, 4 runs (6 atoms, 5 bands): from 6 s (132 irreducible k-points) to 24 s (2,195 irreducible k-points) on 4 vCPUs (AMD EPYC), summing to 47 s.", "BoltzTraP2, band interpolation and Boltzmann transport (6 atoms, 5 bands, 5,888 irreducible k-points): 1.7 min on 32 vCPUs (AMD EPYC).", "Together these used 99 vCPU-minutes."]}}